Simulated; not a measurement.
{"formula": "Cs2Hf2O5", "space_group": "C2/m", "property": "spin–orbit splittings at the band edges", "method": {"name": "r²SCAN with spin–orbit coupling", "program": "dft", "known_error": "In our tests on 11 semiconductors with no atom heavier than tellurium, r²SCAN's split-off energies were typically 5% under the measured ones (in Carrier and Wei, arXiv:cond-mat/0403409), while its gaps are usually too narrow, and its spin splittings have had only one test against measurement (Sakano et al., arXiv:1205.3005)."}, "notes": ["The bands, and so the gap, were made self-consistent with spin–orbit coupling, with no atom moved.", "The crystal has an inversion, which with time reversal keeps every level twofold, so no band's spins are split.", "The remaining notes are on the crystal's structure and ground state.", "The gap in r²SCAN is typically 20 to 30% too narrow, by our tests."], "values": {"r²SCAN_gap_without_the_coupling_eV": 4.57, "r²SCAN_gap_with_the_coupling_eV": 4.55, "valence_top_at": "Γ", "conduction_bottom_at": "Γ", "valence_spin_splitting_meV": 0, "valence_spin_splitting_coefficient_α_eV_Å": 0, "conduction_spin_splitting_meV": 0, "conduction_spin_splitting_coefficient_α_eV_Å": 0}, "structure": {"cell": {"a": 12.278, "b": 3.982, "c": 7.591, "beta": 99.89}, "sites": [["Cs", "4i", 0.393, 0, 0.6336], ["Hf", "4i", 0.1449, 0, 0.9136], ["O", "2a", 0, 0, 0], ["O", "4i", 0.1206, 0, 0.664], ["O", "4i", 0.3194, 0, 0.0134]], "relaxed_in": "r²SCAN", "starting_structure": "a calculated one, made by putting other elements into a structure from the Materials Project or the Crystallography Open Database and relaxing it with the learned potential PET-OMat"}, "ground_state": {"method": "r²SCAN", "program": "dft", "energy_above_hull_meV_per_atom": 39, "magnetic_order": "none"}, "notes_on_the_results": {"notes": ["Without the coupling, neither edge is a threefold level that lies clear of the other bands, so no split-off energy is given."]}, "run_times": {"this_property": ["r²SCAN+SOC single point with band energies (9 atoms, 60 k-points, with a search for the band edges over many further k-points): 21 s on 16 vCPUs (Intel Xeon)."]}}